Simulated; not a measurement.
{"formula": "LiMnPuO6", "space_group": "P-31c", "property": "orbital make-up of the electronic states", "method": {"name": "r²SCAN+U (U = 1.7 eV on Mn and 1 eV on Pu), with Löwdin's projections of the states", "program": "dft", "known_error": "We haven't tested it with a U on an f shell, and without a U another choice of orbitals often changes a share by 10 to 60% of itself, and typically moves a centre by 0.1 eV, or by 0.3 for an early metal's d and 0.7 for a metal's p."}, "notes": ["The DFT code projects the states on free atoms' orbitals, made orthogonal by Löwdin's method, and our own script averages over energy, so counts and shares are approximate.", "A shell's centre is the mean energy of the middle 80% of its filled states, over all its element's atoms, and its marks are the means around their 10% and 90% points. Its count includes its share of the bonds, so a formally empty shell has one too.", "What a shell has below the lowest energy that is counted, as in the 2s bands of N, O and F, is left out, so its count can be short.", "Energies are from the valence-band top, and states are counted down to −12 eV. A shell may have gaps between its marks, so its centre is a mean and needn't be a level. Weight in a distant band can pull a mark far out, and the centre too.", "The U lowers the filled states of the shell that it acts on and raises the empty ones, so these figures depend on its size.", "In reality the 5f states of Pu are much changed by spin–orbit coupling and by correlation, which are left out, so their figures are only a rough guide.", "The shares of the highest filled and the lowest empty state are means over any states that are degenerate with them. Those within 0.3 eV can differ, since a flatter band nearby can outweigh that state.", "The rest of the states lies in shells that aren't named, such as most elements' outer s, or in no orbital, as between the atoms. Most metals' empty p shells aren't projected on, so their neighbours' counts and shares take in part of that weight.", "The d shell of Pu is wide enough to take in part of the neighbours' states, so its weight in the filled states can be too high.", "The remaining notes are on the crystal's structure and ground state.", "In our tests on oxides, the gap in r²SCAN with a U missed measured ones by 0.5 eV on average, and was about as often too wide as too narrow.", "With spin–orbit coupling a gap in r²SCAN+U is usually too narrow, so it needn't be nearer the real one than the gap without.", "r²SCAN+U can choose the wrong magnetic order, or give one to a crystal that really has none."], "caution": "The crystal's structure or ground state is in some doubt; see the notes after the results.", "values": {"filled_shells": {"Mn 3d": {"electrons_per_atom": 4.8, "centre_eV": -3.87, "lower_mark_eV": -5.4, "upper_mark_eV": -1.2}, "Pu 6d": {"electrons_per_atom": 1.5, "centre_eV": -3.85, "lower_mark_eV": -5.2, "upper_mark_eV": -1.8}, "Pu 5f": {"electrons_per_atom": 4.7, "centre_eV": -2.06, "lower_mark_eV": -3.8, "upper_mark_eV": -0.9}, "O 2p": {"electrons_per_atom": 4.6, "centre_eV": -2.58, "lower_mark_eV": -4.7, "upper_mark_eV": -0.6}}, "shares_within_0.3_eV_of_the_valence_band_top_percent": {"O 2p": 79, "Mn 3d": 9, "Pu 5f": 8, "Pu 6d": 1, "the rest": 4}, "shares_within_0.3_eV_of_the_conduction_band_bottom_percent": {"Pu 5f": 70, "O 2p": 20, "Mn 3d": 7, "the rest": 3}, "shares_of_the_highest_filled_state_percent": {"O 2p": 84, "Mn 3d": 7, "Pu 5f": 6, "the rest": 3}, "shares_of_the_lowest_empty_state_percent": {"Pu 5f": 71, "O 2p": 16, "Mn 3d": 9, "Pu 6d": 1, "the rest": 3}, "other_spins_edge_below_the_valence_band_top_eV": 0.17, "other_spins_edge_above_the_conduction_band_bottom_eV": 0.38, "top_and_bottom_have_opposite_spins": false}, "structure": {"cell": {"a": 5.132, "c": 9.169}, "sites": [["Li", "2b", 0, 0, 0], ["Mn", "2c", "1/3", "2/3", 0.25], ["Pu", "2d", "2/3", "1/3", 0.25], ["O", "12i", 0.0149, 0.3643, 0.1376]], "relaxed_in": "r²SCAN+U (U = 1.7 eV on Mn and 1 eV on Pu)", "starting_structure": "a calculated one from the Alexandria database"}, "ground_state": {"method": "r²SCAN+U", "program": "dft", "energy_above_hull_meV_per_atom": 206, "magnetic_order": "ferromagnetic"}, "notes_on_the_results": {"notes": ["The remaining notes are on the crystal's structure and ground state.", "The ground state's moments on plutonium are the spins alone, without the orbital moments that spin–orbit coupling brings. The real moments on plutonium, and their order, may be quite different, or they may vanish.", "The electrons with a U may settle in several states, and this is the lowest that a search found in this cell."]}, "run_times": {"this_property": ["r²SCAN+U single point with density of states (18 atoms, 108 k-points, 1,014-point k-mesh for the density of states, spin-polarised): 35 s on 16 vCPUs (Intel Xeon)."]}}